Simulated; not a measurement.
{"formula": "SrSiN2", "space_group": "P2_1/c", "property": "point defect", "of": {"defect": "interstitial N"}, "method": {"name": "HSE06 supercell at one k-point, with the atoms held where r²SCAN left them after a search in PBEsol, and corrected for its size", "program": "VASP 6.6.1, with our DFT code for the band gap and the permittivities, and pydefect 0.10.1 for the correction", "known_error": "This sort of defect wasn't checked systematically, but donors' levels deeper than 0.1 eV were 0.3 eV from measured ones on average, and anion vacancies' 0.5 eV."}, "notes": ["Charges from +3 to −3 were calculated, in a supercell of 64 atoms whose images lie 9.6 Å apart. There, at one mean-value k-point, away from Γ, VASP relaxed 24 defect structures with PBEsol, and then, with r²SCAN, the best at each charge that the defect held. A relaxation stops, often at its first step in the second functional, once it is predicted to gain under 4 meV more in the first or 8 meV in the second, and that gain is counted. One that runs out of steps may have up to 50 meV left. The size correction (after Kumagai and Oba) uses a static permittivity of 13.7 to 16.0 by axis.", "Each charge's spin was chosen in PBEsol, at a k-point that splits degenerate levels, so a higher one may be the true one. Only its likeliest places were calculated, so a lower one may have been missed. Only the nearest neighbours are listed, so longer bonds may be left out.", "The remaining notes are on the crystal's structure and ground state.", "The gap in r²SCAN is typically 20 to 30% too narrow, by our tests."], "caution": "Some of these results are doubtful; see the notes after them.", "structure": {"cell": {"a": 5.995, "b": 7.273, "c": 5.509, "beta": 113.49}, "sites": [["Sr", "4e", 0.1617, 0.0707, 0.3241], ["Si", "4e", 0.3926, 0.6413, 0.4343], ["N", "4e", 0.2819, 0.7274, 0.1188], ["N", "4e", 0.2932, 0.0899, 0.9162]], "relaxed_in": "r²SCAN", "starting_structure": "a measured one from the Crystallography Open Database"}, "values": {"host_band_gap_eV": 4.08, "stable_charges": [2, 1, 0, -1, -3], "transition_levels": [{"charges": "+2/+1", "above_valence_band_eV": 0.03, "below_conduction_band_eV": 4.05}, {"charges": "+1/0", "above_valence_band_eV": 0.67, "below_conduction_band_eV": 3.4}, {"charges": "0/-1", "above_valence_band_eV": 1.85, "below_conduction_band_eV": 2.22}, {"charges": "-1/-3", "above_valence_band_eV": 3.44, "below_conduction_band_eV": 0.64}]}, "ground_state": {"method": "r²SCAN", "program": "our DFT code", "energy_above_hull_meV_per_atom": 0, "magnetic_order": "none"}, "notes_on_the_results": {"notes": ["VASP then ran HSE06 on eight of the defect's structures and on the perfect cell, with the atoms held. Those are the states that were stable in r²SCAN or might become so, and the hybrid hasn't tested any other charge. The valence-band top is the perfect cell's highest level, moved by r²SCAN's step from its k-point to the true top, and the gap of 4.1 eV is HSE06's by our DFT code.", "As the Fermi level rises through the gap, the defect's charge goes from +2 to +1, then 0, then −1, then −3. (+2/+1) lies 0.03 eV above the valence-band top and 4.05 eV below the conduction-band bottom. (+1/0) lies 0.67 eV above the valence-band top and 3.40 eV below the conduction-band bottom. (0/−1) lies 1.85 eV above the valence-band top and 2.22 eV below the conduction-band bottom. (−1/−3) lies 3.44 eV above the valence-band top and 0.64 eV below the conduction-band bottom. It takes more than one electron at once (negative U), and there the charge −2 lies 0.51 eV higher.", "Counting from the valence-band top, the study from r²SCAN's energies, in the same gap, has (+1/0) at 0.74 eV; (0/−1) at 1.87 eV; (−1/−3) at 3.42 eV.", "At a charge of −3, it has 2 Si at 1.73 Å and 2 Sr at 2.36 to 2.46 Å, and 2 N atoms have moved 0.8 to 0.9 Å away from it. At a charge of −1, it has 1 N at 1.55 Å, and one N atom has moved 0.7 Å away from it. At a charge of 0, with one unpaired electron and 65% of the atoms' spin on one N, it has 1 N at 1.39 Å. At a charge of +1, it has 1 N at 1.28 Å. At a charge of +2, with one unpaired electron and 59% of the atoms' spin on one N, it has 2 N at 1.40 to 1.43 Å, and one N atom has moved 0.9 Å towards it.", "At a charge of +3, HSE06 leaves a force of 1.6 eV/Å, net of any in the perfect cell, on an atom of a localised state that misses being stable by 0.34 eV, so that state might gain up to some tenths of an eV by relaxing.", "That near the valence-band top, and at so high a charge, (+2/+1) may not lie in the gap at all, given the error of the correction for the cell's size.", "HSE06 often makes so wide a gap too narrow, by a few tenths of an eV or, in the widest, by over 2 eV, so levels may lie further from one edge or both than is given, and one just inside the true gap may be missed."]}, "run_times": {"this_property": ["Our DFT code, r²SCAN single point (16 atoms, 48 k-points): 7 s on 4 vCPUs (AMD EPYC).", "Our DFT code, HSE06 single point with band energies (16 atoms, 24 k-points, bands at 3 k-points): 47 s on 16 vCPUs (AMD EPYC).", "Our DFT code, r²SCAN single point with band energies (16 atoms, 90 k-points, bands at 4 k-points): 13 s on 4 vCPUs (AMD EPYC).", "Our DFT code, r²SCAN DFPT Γ-point phonons, permittivity and Born charges with their ground state (16 atoms, 48 k-points, further k-points of its own for the field's response): 28 s on 16 vCPUs (AMD EPYC).", "pydefect, finite-size charge corrections, 43 runs: 2 to 7 s each on 4 vCPUs (AMD EPYC), summing to 1.9 min.", "Its runs, timed or not, include those on the perfect crystal, and the semilocal search for the defect's structures."]}}